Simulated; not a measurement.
{"molecule": "GeMe3(tBu)", "what": "How (tert-butyl)trimethylgermane ionises, takes up an electron and breaks into ions, in the gas", "formula": "C7H18Ge", "ligands": {"Me": "methyl", "tBu": "tert-butyl"}, "about": "Each species is calculated as one molecule in vacuum, in its lowest form found. Molecules are chosen to fill series, and some have never been made.", "series": ["The ions of MMe3(tBu), in the gas", "The ions of Ge(tBu)X3, in the gas", "The ions of GeMe3X, in the gas", "Ions by the loss of Me from MMe3(tBu), in the gas", "Ions by the loss of X from Ge(tBu)X3, in the gas", "Ions by the loss of Me from GeMe3X, in the gas", "Ions by the loss of tBu from MMe3(tBu), in the gas", "Ions by the loss of tBu from Ge(tBu)X3, in the gas", "Ions by the loss of X from GeMe3X, in the gas"], "method": {"program": "PySCF 2.15.1, with density fitting. Our own code converges most of its orbitals, by direct minimisation, moves the atoms, and does some of its sums in a faster order.", "structures": "Relaxed in ωB97X-D3(BJ) and def2-TZVP (def2-SVP on C and H past 12 atoms), with core potentials beyond Kr, and with diffuse s and p functions for an anion. Differences of its forces gave the harmonic vibrations. Hirshfeld's charges and spins rest on spherical, spin-restricted Hartree–Fock atoms in their ground configurations, with fractional fillings.", "search": "A neutral's shapes, conformers and spins were searched with the learned potential OrbMol-v2, and then with DFT. Each ion was relaxed in its likely spins, first in def2-SVP, from the neutral's structure, from forms that the potential proposed and, with up to 8 atoms, from stretched and bent ones. It's the lowest form that any start reached, even if its bonds changed. Other isomers weren't searched for, and may lie lower.", "energies": "Differences of single points on those structures, with all electrons and scalar relativity (X2C), in x2c-TZVPPall with diffuse s, p and d functions (on H, x2c-TZVPall with a diffuse s). Each electronic state is the lowest found in ωB97X-D3(BJ), and the other methods start from it. Open shells are unrestricted, and so is a singlet where that was found to lower it. The main method is ωB97M-V, whose VV10 term is added after convergence, and B2GP-PLYP is a double hybrid. Each species has the spin that is lowest in ωB97M-V, unless all three other functionals put another lower. PBE0, and r²SCAN more so, tend to spread a hole or an extra electron too widely, which makes such ions too stable. An anion counts only if it holds its electron, in ωB97M-V and at its own structure, since the energy of one that doesn't depends on the basis.", "shared_terms": "Every method's value includes the same spin–orbit shift, from two-component X2C with Boettger's screening, in a split-valence basis, with 30% exact and 70% non-collinear Slater exchange, whose spin part is scaled where a transition metal's spin would otherwise change. In tests that scaling itself lowered a state by up to 0.14 eV (2% of an ionisation energy), and which states had it isn't recorded. The shift can also miss much of a degenerate level's lowering, which matters most in small radicals of heavy metals. Adiabatic values and thresholds are for 0 K, with the same unscaled zero-point energies. Vertical ones have none. An affinity is positive where the anion lies below the neutral.", "neutrals_whose_search_was_refined_in_PBE0-D3(BJ)_in_dft": ["GeMe3(tBu)", "CH3", "GeMe3", "tBu"]}, "checks_against_measurements": ["On 58 measured vertical ionisation energies of main-group molecules (all closed-shell, and mostly halides, hydrides and organics), ωB97M-V is off by a mean of 0.14 eV (1.3%), which passes the limit of 3% that was set beforehand, as do its trends. It had no case like this one, so this counts as unchecked.", "On 34 measured adiabatic ionisation energies of main-group molecules (mostly small hydrides, halides and alkyls, and none of Ga, In, Sn or Zn), ωB97M-V is off by a mean of 0.16 eV (1.6%), which passes the limit of 3% that was set beforehand, as do its trends. It had no case like this one, so this counts as unchecked.", "On 16 measured thresholds of dissociative ionisation (of halomethanes, three hydrides and three carbonyls), ωB97M-V is off by a mean of 0.25 eV (2.1%), which passes the limit of 3% that was set beforehand, as do its trends. It had no case like this one, so this counts as unchecked.", "Vertical affinities and the other thresholds have no check of their own."], "check_of_the_search": "120 of these molecules, of up to 25 atoms, were drawn at random and calculated again from other starts, with twice the search. Of 63 main-group ones, 59 kept their ionisation energies and adiabatic affinity within 0.05 eV (about 0.5% of an ionisation energy), and in 1 a value changed by over 0.2 eV or only one search found the ion. Of 57 with a transition metal, 54 kept their ionisation energies and adiabatic affinity within 0.05 eV (about 0.5% of an ionisation energy), and in none a value changed by over 0.2 eV or only one search found the ion.", "check_in_a_second_code": "Psi4 1.11 repeated ωB97M-V's single points for 56 small molecules drawn at random, from its own first guess and with no search for the electronic state. Of 99 adiabatic ionisation energies and affinities, 88 agree within 0.02 eV (about 0.2% of an ionisation energy, or 1% of an affinity), and 9 differ by over 0.1 eV. In 8 of those Psi4's total energies are the higher, as they would be if it stopped in a higher state. The median difference is 0.3 meV. ", "ionisation": {"vertical_ionisation_energy": {"eV": {"ωB97M-V": 8.98, "PBE0-D3(BJ)": 8.77, "r²SCAN-D4": 8.62, "B2GP-PLYP-D3(BJ)": 8.97}, "agreement": "They agree on its sign, and span 0.36 eV (4% of ωB97M-V's).", "of_which_eV": {"spin–orbit": 0.0}}, "adiabatic_ionisation_energy": {"eV": {"ωB97M-V": 7.97, "PBE0-D3(BJ)": 7.81, "r²SCAN-D4": 7.7, "B2GP-PLYP-D3(BJ)": 8.0}, "agreement": "They agree on its sign, and span 0.30 eV (4% of ωB97M-V's).", "of_which_eV": {"zero-point": -0.03, "spin–orbit": 0.0}}, "the_ion's_relaxation_from_the_neutral's_structure_in_ωB97M-V_eV": -0.99, "the_orbital_that_is_emptied_in_ωB97M-V": {"percent_on": {"C 2p": 59, "Ge 4p": 18, "H 1s": 18}, "rms_radius_Å": 2.0, "without_that_electron_it_is_a": "doublet"}}, "attachment": {"notes": ["At the neutral's structure, GeMe3(tBu)⁻ isn't bound in these calculations, so no vertical affinity is given.", "No form of GeMe3(tBu)⁻ was found that holds its electron and lies less than 1 eV above GeMe3(tBu), in ωB97X-D3(BJ) and without zero-point energy."]}, "breaking": {"a_threshold_is": "The least energy that an electron has to bring, for two parts at rest in their lowest forms. An ion can appear later than that, since no barrier or rate of breaking is calculated, and attachment happens only at the molecule's resonances, which aren't calculated either. A negative threshold means that the step gives out energy. To break a bond into neutrals or an ion pair, an electron usually has to excite the molecule first, which can take several eV more than the energy given. Only the breaks that are listed were calculated, and another, such as one within a ligand or the loss of H2 or HX, may need less.", "breaks": [{"parts": [{"species": "GeMe2(tBu)", "name": "(tert-butyl)dimethylgermanium", "spins": {"GeMe2(tBu)": "doublet", "GeMe2(tBu)⁺": "singlet", "GeMe2(tBu)⁻": "singlet"}, "in_ωB97M-V_eV": {"adiabatic ionisation energy": 6.09, "adiabatic electron affinity": 1.34}}, {"species": "CH3", "name": "methyl radical", "spins": {"CH3": "doublet", "CH3⁺": "singlet", "CH3⁻": "singlet"}, "in_ωB97M-V_eV": {"adiabatic ionisation energy": 9.74, "adiabatic electron affinity": 0.05}}], "thresholds": [{"bond dissociation energy at 0 K": "GeMe3(tBu) → GeMe2(tBu) + CH3", "eV": {"ωB97M-V": 3.44, "PBE0-D3(BJ)": 3.33, "r²SCAN-D4": 3.15, "B2GP-PLYP-D3(BJ)": 3.39}, "agreement": "They agree on its sign, and span 0.29 eV (8% of ωB97M-V's).", "of_which_eV": {"zero-point": -0.21, "spin–orbit": 0.0}}, {"dissociative ionisation": "e⁻ + GeMe3(tBu) → GeMe2(tBu)⁺ + CH3 + 2 e⁻", "eV": {"ωB97M-V": 9.53, "PBE0-D3(BJ)": 9.43, "r²SCAN-D4": 9.34, "B2GP-PLYP-D3(BJ)": 9.48}, "agreement": "They agree on its sign, and span 0.19 eV (2% of ωB97M-V's).", "of_which_eV": {"zero-point": -0.21, "spin–orbit": 0.0}, "dissociation_energy_of_GeMe3(tBu)⁺_into_these_in_ωB97M-V_eV": 1.56}, {"dissociative ionisation": "e⁻ + GeMe3(tBu) → GeMe2(tBu) + CH3⁺ + 2 e⁻", "eV": {"ωB97M-V": 13.18, "PBE0-D3(BJ)": 13.32, "r²SCAN-D4": 13.3, "B2GP-PLYP-D3(BJ)": 13.16}, "agreement": "They agree on its sign, and span 0.16 eV (1% of ωB97M-V's).", "of_which_eV": {"zero-point": -0.17, "spin–orbit": 0.0}, "dissociation_energy_of_GeMe3(tBu)⁺_into_these_in_ωB97M-V_eV": 5.21}, {"dissociative attachment": "e⁻ + GeMe3(tBu) → GeMe2(tBu)⁻ + CH3", "eV": {"ωB97M-V": 2.1, "PBE0-D3(BJ)": 2.12, "r²SCAN-D4": 1.9, "B2GP-PLYP-D3(BJ)": 2.12}, "agreement": "They agree on its sign, and span 0.22 eV (10% of ωB97M-V's).", "of_which_eV": {"zero-point": -0.28, "spin–orbit": 0.0}}, {"dissociative attachment": "e⁻ + GeMe3(tBu) → GeMe2(tBu) + CH3⁻", "eV": {"ωB97M-V": 3.39, "PBE0-D3(BJ)": 3.4, "r²SCAN-D4": 3.28, "B2GP-PLYP-D3(BJ)": 3.44}, "agreement": "They agree on its sign, and span 0.16 eV (5% of ωB97M-V's).", "of_which_eV": {"zero-point": -0.24, "spin–orbit": 0.0}}, {"ion pair": "e⁻ + GeMe3(tBu) → GeMe2(tBu)⁺ + CH3⁻ + e⁻", "eV": {"ωB97M-V": 9.48, "PBE0-D3(BJ)": 9.5, "r²SCAN-D4": 9.47, "B2GP-PLYP-D3(BJ)": 9.53}, "agreement": "They agree on its sign, and span 0.06 eV (1% of ωB97M-V's).", "of_which_eV": {"zero-point": -0.24, "spin–orbit": 0.0}}]}, {"parts": [{"species": "GeMe3", "name": "trimethylgermanium", "spins": {"GeMe3": "doublet", "GeMe3⁺": "singlet", "GeMe3⁻": "singlet"}, "in_ωB97M-V_eV": {"adiabatic ionisation energy": 6.23, "adiabatic electron affinity": 1.22}}, {"species": "tBu", "name": "tert-butyl radical", "spins": {"tBu": "doublet", "tBu⁺": "singlet", "tBu⁻": "singlet"}, "in_ωB97M-V_eV": {"adiabatic ionisation energy": 6.61, "adiabatic electron affinity": -0.14}}], "thresholds": [{"bond dissociation energy at 0 K": "GeMe3(tBu) → GeMe3 + tBu", "eV": {"ωB97M-V": 3.08, "PBE0-D3(BJ)": 2.89, "r²SCAN-D4": 2.73, "B2GP-PLYP-D3(BJ)": 3.11}, "agreement": "They agree on its sign, and span 0.38 eV (12% of ωB97M-V's).", "of_which_eV": {"zero-point": -0.16, "spin–orbit": 0.0}}, {"dissociative ionisation": "e⁻ + GeMe3(tBu) → GeMe3⁺ + tBu + 2 e⁻", "eV": {"ωB97M-V": 9.32, "PBE0-D3(BJ)": 9.16, "r²SCAN-D4": 9.09, "B2GP-PLYP-D3(BJ)": 9.36}, "agreement": "They agree on its sign, and span 0.27 eV (3% of ωB97M-V's).", "of_which_eV": {"zero-point": -0.16, "spin–orbit": 0.0}, "dissociation_energy_of_GeMe3(tBu)⁺_into_these_in_ωB97M-V_eV": 1.34}, {"dissociative ionisation": "e⁻ + GeMe3(tBu) → GeMe3 + tBu⁺ + 2 e⁻", "eV": {"ωB97M-V": 9.7, "PBE0-D3(BJ)": 9.64, "r²SCAN-D4": 9.51, "B2GP-PLYP-D3(BJ)": 9.82}, "agreement": "They agree on its sign, and span 0.31 eV (3% of ωB97M-V's).", "of_which_eV": {"zero-point": -0.15, "spin–orbit": 0.0}, "dissociation_energy_of_GeMe3(tBu)⁺_into_these_in_ωB97M-V_eV": 1.72}, {"dissociative attachment": "e⁻ + GeMe3(tBu) → GeMe3⁻ + tBu", "eV": {"ωB97M-V": 1.86, "PBE0-D3(BJ)": 1.79, "r²SCAN-D4": 1.6, "B2GP-PLYP-D3(BJ)": 1.95}, "agreement": "They agree on its sign, and span 0.35 eV (19% of ωB97M-V's).", "of_which_eV": {"zero-point": -0.23, "spin–orbit": 0.0}}, {"dissociative attachment": "e⁻ + GeMe3(tBu) → GeMe3 + tBu⁻", "eV": {"ωB97M-V": 3.22, "PBE0-D3(BJ)": 3.14, "r²SCAN-D4": 2.96, "B2GP-PLYP-D3(BJ)": 3.25}, "agreement": "They agree on its sign, and span 0.29 eV (9% of ωB97M-V's).", "of_which_eV": {"zero-point": -0.23, "spin–orbit": 0.0}}, {"ion pair": "e⁻ + GeMe3(tBu) → GeMe3⁻ + tBu⁺ + e⁻", "eV": {"ωB97M-V": 8.48, "PBE0-D3(BJ)": 8.54, "r²SCAN-D4": 8.38, "B2GP-PLYP-D3(BJ)": 8.66}, "agreement": "They agree on its sign, and span 0.28 eV (3% of ωB97M-V's).", "of_which_eV": {"zero-point": -0.23, "spin–orbit": 0.0}}]}], "notes": ["In ωB97M-V the lowest dissociative ionisation here is e⁻ + GeMe3(tBu) → GeMe3⁺ + tBu + 2 e⁻, at 9.32 eV. It's the lowest in the other methods too.", "In ωB97M-V the lowest dissociative attachment here is e⁻ + GeMe3(tBu) → GeMe3⁻ + tBu, at 1.86 eV. It's the lowest in the other methods too."]}, "structures": [{"species": "GeMe3(tBu)", "spin": "singlet", "in_ωB97X-D3(BJ)": {"parts": [{"part": "Ge", "count": 1, "Hirshfeld_charge_e": 0.39}, {"part": "Me", "count": 3, "distances_Å": {"Ge–C": 1.956}, "Hirshfeld_charge_e": -0.1}, {"part": "tBu", "count": 1, "distances_Å": {"Ge–C": 1.976}, "Hirshfeld_charge_e": -0.08}], "angles_degrees": {"C–Ge–C": [109, 110]}, "zero_point_energy_eV": 6.324, "atoms_Å": "Ge 0.000 0.000 0.000; C 0.636 -1.547 -1.013; H -0.108 -1.865 -1.760; H 1.566 -1.295 -1.545; H 0.844 -2.399 -0.349; C -0.410 1.450 -1.246; H 0.474 1.684 -1.859; H -0.704 2.364 -0.708; H -1.230 1.171 -1.925; C 1.415 0.588 1.216; H 1.081 1.436 1.832; H 2.297 0.910 0.641; H 1.725 -0.227 1.887; C -1.246 -1.542 2.076; C -1.615 -0.484 1.029; C -2.162 0.768 1.726; C -2.671 -1.048 0.070; H -0.499 -1.162 2.792; H -0.832 -2.451 1.609; H -2.137 -1.845 2.656; H -3.058 0.522 2.324; H -1.419 1.210 2.410; H -2.453 1.544 0.999; H -2.947 -0.318 -0.709; H -2.316 -1.961 -0.436; H -3.595 -1.312 0.618"}}, {"species": "GeMe3(tBu)⁺", "spin": "doublet", "⟨S²⟩_in_ωB97M-V": 0.75, "starts_relaxed": {"by the learned potential": 24, "by DFT": 2}, "in_ωB97X-D3(BJ)": {"parts": [{"part": "Ge", "count": 1, "Hirshfeld_charge_e": 0.51, "Hirshfeld_spin": 0.2}, {"part": "Me", "count": 3, "distances_Å": {"Ge–C": 1.926}, "Hirshfeld_charge_e": 0.02, "Hirshfeld_spin": 0.03}, {"part": "tBu", "count": 1, "distances_Å": {"Ge–C": 2.351}, "Hirshfeld_charge_e": 0.43, "Hirshfeld_spin": 0.7}], "angles_degrees": {"C–Ge–C": [102, 116]}, "zero_point_energy_eV": 6.299, "atoms_Å": "Ge 0.000 0.000 0.000; C 0.597 -0.046 -1.830; H -0.205 -0.534 -2.410; H 1.514 -0.638 -1.945; H 0.745 0.960 -2.244; C -1.617 0.992 0.332; H -2.454 0.334 0.043; H -1.668 1.904 -0.276; H -1.739 1.241 1.395; C 0.201 -1.638 0.992; H -0.409 -2.396 0.472; H 1.240 -1.993 1.001; H -0.172 -1.541 2.020; C 1.340 1.125 2.458; C 1.623 1.374 1.002; C 1.227 2.719 0.459; C 2.884 0.769 0.449; H 1.983 1.818 3.037; H 0.303 1.357 2.739; H 1.596 0.105 2.775; H 1.213 2.751 -0.641; H 2.003 3.441 0.782; H 0.267 3.074 0.857; H 2.998 0.935 -0.631; H 2.982 -0.303 0.678; H 3.733 1.274 0.949"}}], "run_times": ["ωB97X-D3(BJ) relaxations of a neutral species, with its vibrations, and its single points in four functionals and with spin–orbit coupling, and its ions at that structure, its Hartree–Fock orbitals and its dipole in small fields, in PySCF, 2 runs (22 to 26 atoms): 1,165 to 1,518 s each on 8 vCPUs (AMD EPYC).", "search over the ions' shapes, conformers and spins, with the learned potential OrbMol-v2, 5 runs (4 to 26 atoms): 24 to 103 s each on 4 vCPUs (AMD EPYC, Intel Xeon).", "ωB97X-D3(BJ) relaxations of a cation, with its vibrations, and its single points in four functionals and with spin–orbit coupling, in PySCF, 2 runs (22 to 26 atoms): 485 to 1,561 s each on 8 vCPUs (AMD EPYC).", "ωB97X-D3(BJ) relaxations of an anion, in PySCF (26 atoms): 247 s on 8 vCPUs (AMD EPYC).", "search over shapes, conformers and spins, with the learned potential OrbMol-v2 (22 atoms): 35 s on 4 vCPUs (AMD EPYC).", "ωB97X-D3(BJ) relaxations of an anion, with its vibrations, and its single points in four functionals and with spin–orbit coupling, in PySCF (22 atoms): 813 s on 8 vCPUs (AMD EPYC).", "ωB97X-D3(BJ) relaxations of a neutral species, with its vibrations, and its single points in four functionals and with spin–orbit coupling, and its ions at that structure, its Hartree–Fock orbitals and its dipole in small fields, in PySCF, 3 runs (4 to 13 atoms): 35 to 501 s each on 4 vCPUs (AMD EPYC).", "ωB97X-D3(BJ) relaxations of a cation, with its vibrations, and its single points in four functionals and with spin–orbit coupling, in PySCF, 3 runs (4 to 13 atoms): 17 to 263 s each on 4 vCPUs (AMD EPYC).", "ωB97X-D3(BJ) relaxations of an anion, with its vibrations, and its single points in four functionals and with spin–orbit coupling, in PySCF, 3 runs (4 to 13 atoms): 29 to 331 s each on 4 vCPUs (AMD EPYC)."]}